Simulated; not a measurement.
{"formula": "Cu2MnSnTe4", "space_group": "I-42m", "property": "magnetic ordering temperature, exchange couplings and magnons", "method": {"name": "r²SCAN+rVV10 fit to collinear orders' energies, with a classical Monte Carlo", "program": "The DFT code and UppASD 6.0.2", "known_error": "On insulators in our tests, it came within a quarter of the measured ordering temperature for 8 of 17, and was mostly too high."}, "notes": ["These values belong to the calculated collinear order, which may well not be the real one, and another order would have others.", "The couplings are from the energies of collinear orders, with the relaxed crystal held. 12 runs were made, in cells of up to 32 atoms. The k-meshes have 24 to 75 points.", "The Curie–Weiss temperature is much rougher than an ordering temperature, and can have the wrong sign where couplings compete.", "With the same couplings, quantum spins S would have mean-field and Curie–Weiss temperatures (S + 1)/S times as large as these classical ones.", "For Cr, Mn, Fe and Ni, r²SCAN's couplings are about 1.2 to 2.2 times too strong (judging by Alaei et al., arXiv:2504.15764). Classical spins order too low, which partly hides that in the temperature.", "The values leave out spin–orbit coupling.", "The remaining notes are on the crystal's structure and ground state.", "The ground state's band edges weren't searched for again with spin–orbit coupling, so its gap with that may be too wide. The ground state's two gaps alone don't show whether spin–orbit coupling has inverted the bands.", "r²SCAN+rVV10 can choose the wrong magnetic order, or give one to a crystal that really has none."], "caution": "Some of these results are doubtful; see the notes after them.", "values": {"neel_temperature_K": null}, "structure": {"cell": {"a": 6.143, "c": 12.247}, "sites": [["Cu", "4d", 0, 0.5, 0.25], ["Mn", "2a", 0, 0, 0], ["Sn", "2b", 0, 0, 0.5], ["Te", "8i", 0.2443, 0.2443, 0.1387]], "relaxed_in": "r²SCAN+rVV10", "starting_structure": "a calculated one from the Materials Project"}, "ground_state": {"method": "r²SCAN+rVV10", "program": "dft", "energy_above_hull_meV_per_atom": 23, "magnetic_order": "antiferromagnetic"}, "notes_on_the_results": {"notes": ["The fit is too poor for any of the figures below to be given as a value. Such a misfit comes from couplings of more than two spins, from orbitals that are filled differently in different orders, or from longer couplings than could be fitted.", "They are fitted to E = −Σ J e·e over pairs of unit vectors, so a positive J favours parallel spins. There are 3 couplings, out to 8.7 Å, which take in those of longer bonds. Of the couplings, 1 is too small to tell from none, and taken as none. The fit misses the energies by 1.4 meV per spin, where those energies span 16 meV per spin. The spins are Mn 4.9 μB, by the orders' net moments.", "The chief couplings in meV, each with the first atom's number of such neighbours and how their spins lie: Mn–Mn −0.74 (8 at 7.51 Å, half opposed), −2.84 (4 at 8.69 Å, opposed).", "All of one atom's couplings add up to: Mn +11.3 meV. In such a sum each counts as positive where it favours this order. In the model, parallel spins lie 14 meV per spin above this order, with the structure held.", "Cooled in UppASD, the model ends in a spiral or canted state, 0.19 meV per spin below this order. That gain is 3.2% of the cooled state's energy. In that state the Mn–Mn pairs at 7.51 Å that are parallel in this order have a mean cosine of −0.14, and the Mn–Mn pairs at 7.51 Å that are opposed in this order have a mean cosine of −0.09. The gain is under twice what the fit misses its own energies by, so it doesn't show which state is really lower.", "In a classical Monte Carlo (UppASD) the cooled state orders at 24 K, against 45 K in mean field. That state isn't the collinear order that was calculated. The order's stiffness depends on distant couplings, which stand in for all longer ones, so the Monte Carlo's figure is rough. The Curie–Weiss temperature is −67 K.", "The remaining notes are on the crystal's structure and ground state.", "Calculated moments can open a gap as narrow as this crystal's in one that is really a metal, as r²SCAN's do in TaSe₂, though a real gap may also be wider."]}, "run_times": {"this_property": ["r²SCAN+rVV10 single point, 12 runs (spin-polarised): from 16 s (16 atoms, 75 k-points) to 78 s (32 atoms, 24 k-points) on 16 vCPUs (AMD EPYC), summing to 6.8 min.", "UppASD, classical Heisenberg Monte Carlo temperature scan with the model's ground state (2 spins and 12 couplings per cell, supercells of some thousands of spins): 30 s on 16 vCPUs (Intel Xeon).", "Together these used 1.9 vCPU-hours."]}}